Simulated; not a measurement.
{"formula": "V3WMn2", "space_group": "P4/mmm", "property": "magnetocrystalline anisotropy and orbital moments", "method": {"name": "r²SCAN with spin–orbit coupling, in the projected form, by second variation, summed by tetrahedra", "program": "dft", "known_error": "On 20 ferromagnetic metals in our tests, given their measured structures and orders, it had the measured easy direction for 16 and the anisotropy constant within a factor of two for 10, but another order can reverse its sign. r²SCAN has no unique form for spins that can tilt. On 60 random magnets with small cells, in the DFT code but with smearing, older PAW data and coarser k-meshes, the spin–orbit part in its multicollinear form, which we trust less, differed from the projected form's by a median of 21%, and had the other sign for 6. In the projected form, second variation came within 10% of self-consistent runs for 56 of the 58 of those that had both."}, "notes": ["In the calculated order, spins are opposed in all of the Mn–V1 pairs at 2.58 Å and in all of the Mn–V2 pairs at 2.62 Å. An element's sites are numbered as they come in the structure. The real crystal's pattern can be another.", "With so heavy an element, second variation can be a third off a self-consistent result.", "The anisotropy is for 0 K, and includes the dipolar energy. We haven't tested the orbital moments against measurements.", "The remaining notes are on the crystal's structure and ground state.", "r²SCAN can give a metal moments that are too large, or that the real one lacks, and can choose the wrong order.", "r²SCAN's large moments on V made several metals' volumes over 5% too large in our tests."], "structure": {"cell": {"a": 3.019, "c": 9.024}, "sites": [["V", "1a", 0, 0, 0], ["V", "2g", 0, 0, 0.3296], ["W", "1d", 0.5, 0.5, 0.5], ["Mn", "2h", 0.5, 0.5, 0.1615]], "relaxed_in": "r²SCAN", "starting_structure": "a calculated one from the Alexandria database"}, "values": {"anisotropy_constant_MJ_per_m3": -1.53, "anisotropy_energy_meV_per_magnetic_atom": -0.16, "easy_plane_at_right_angles_to": "c", "direction_is_clear_of_the_k_point_error": true, "orbital_moments_μB": {"spins along c": {"V1": -0.021, "V2": -0.047, "Mn": 0.014}, "spins along a": {"V1": -0.025, "V2": -0.051, "Mn": 0.015}}}, "ground_state": {"method": "r²SCAN", "program": "dft", "energy_above_hull_meV_per_atom": 30, "magnetic_order": "antiferromagnetic"}, "notes_on_the_results": {"notes": ["Spin–orbit coupling is added to the collinear state by second variation. In r²SCAN the spin moments within atomic spheres are V1 ±2.01, V2 ±1.27, Mn ±2.76 μB. The magnetic atoms are taken to be those of V1, V2 and Mn.", "The spins lie in the plane at right angles to c. Along c they cost 0.157 meV per magnetic atom more, so K = −1.53 MJ/m³, to within about 0.07 from the k-points and how they are summed.", "In meV per magnetic atom, the energy along a less that along c is made of −0.146 from spin–orbit coupling in second variation with smearing, −0.004 from removing the smearing and −0.006 from the dipolar fields between the atoms (without a sample's shape). Half the change in each element's spin–orbit energy is V −0.047, W −0.095, Mn +0.002. That splits what two elements cause together equally between them, and would add up to the first part if second order were exact.", "Orbital moments are means over a site's atoms, projected on orthogonalised (Löwdin) atomic orbitals, in second variation, and positive where parallel to the atom's spin.", "The dipolar part is summed over the spin density of the run without spin–orbit coupling. It leaves out each atom's field on itself, taking an atom to be all the points that lie nearest to it. With touching spheres as the atoms, it would be −0.005 meV per magnetic atom, in place of −0.006.", "In its projected form, r²SCAN sees the spin density only along the direction that is being tested, so a tilt of the spins away from that direction has no exchange field.", "The finest k-mesh has 1,936 points. The directions' energies are summed on it by tetrahedra, which have no smearing but converge more slowly with the k-mesh. The density, the spin and orbital moments and the elements' shares have a Gaussian smearing of 0.1 eV. The PAW data and the cutoff, of 528 eV, are the defaults of the DFT code."]}, "run_times": {"this_property": ["r²SCAN single point (12 atoms, 242 k-points, spin-polarised): 52 s on 4 vCPUs (Intel Xeon).", "NumPy and SciPy, dipolar sum over the spin density: 13 s on 4 vCPUs (Intel Xeon).", "r²SCAN single point with force-theorem magnetic anisotropy, continued from the converged state, 2 runs (12 atoms, 242 k-points, spin-polarised): 4.4 min and 11 min (1,936-point k-mesh for the non-self-consistent bands) on 4 vCPUs (Intel Xeon).", "Together these used 66 vCPU-minutes."]}}